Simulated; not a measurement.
{"property": "XPS core-level shifts at a defect", "host": "α-Al₂O₃", "formula": "Al2O3", "space_group": "R-3c", "defect": "Hf on a site of Al next to a vacancy of O", "symbol": "Hf_Al–v_O(+1)", "charge": 1, "series": ["Core-level shifts of Hf in α-Al₂O₃", "Core-level shifts of the host's atoms around a guest on a site of Al next to a vacancy of O in α-Al₂O₃"], "method": "Every value is calculated by DFT, and not measured, in the plane-wave PAW program VASP 6.6.1. The cell has 190 sites, on a lattice from r²SCAN in our DFT code, with one mean-value k-point, a cutoff of 410 eV and the PAW files Al_GW, Hf_sv_GW and O. The start is the lowest state of this charge in an earlier search of many sites, shapes and spins, in r²SCAN and HSE06. Its relaxation is in the meta-GGA r²SCAN, as a closed shell. That state's bonds, charges and core levels are used to choose at most three atoms, within 5.5 Å of the defect. On that structure, r²SCAN, the screened hybrid HSE06 and the GGA PBEsol give each one's binding energy as the difference of two total energies (ΔSCF), without and with a whole core hole. Its electron leaves the cell, the valence electrons relax, and the atoms and the other core electrons are held. The hole has no spin, and there is no spin–orbit coupling. Such an energy holds a constant of the PAW file, so only its shift is given, from a reference in the same supercell. Our own code aligns each cell with the perfect one by its far atoms' core levels, and takes out the potential of a charged defect's images, as Kumagai and Oba's point charges (Phys. Rev. B 89, 195205) in the crystal's calculated static permittivity. Bader charges are from critic2, with the smooth valence density summed in the whole density's basins, so they can differ from all-electron ones. The warm-ups start from neutral atoms' density, which in a charged cell draws a harmless warning from VASP's mixer (BRMIX).", "definitions": "A positive shift is to a higher binding energy. It's that between two peaks of one sample, with one Fermi level, in the limit of few defects. A defect that moves the Fermi level also moves all the peaks together, which isn't counted. A charged defect's own potential is counted, with no screening by free carriers or by a nearby defect of the other sign. The initial-state part is from the Kohn–Sham core level in the ground state, and the screening part is the rest, which is negative where the electrons screen the hole better than at the reference. The final state is the one that an SCF with a closed shell reached, and there are no satellites, widths or intensities. Few atoms lie beside a dilute defect, so a shift doesn't show that its peak could be seen. A small v is a vacancy.", "lab_check": "This method missed its lab check, whose mark was a mean miss of 25%. On 36 shifts of a host's atom with one or two known bonds changed, r²SCAN's mean miss was 0.63 eV, or 56% of the measured shifts' mean size (59% in HSE06 and 52% in PBEsol). Of the 34 that were measured at 0.3 eV or more, it gave 33 the right sign and 1 almost no shift, but it gave the smaller shift of Si–H in silicon the wrong sign. All are lines of O, C, Si, Ge or As, so no metal's line was checked, and none was measured at a lone defect in a bulk crystal. They are of the same bond at a surface, at an interface or in a film, where its strain, screening and charge differ. Our shift was too large in 13 of the 14 where our defect was charged (mostly O–H), and too small in 15 of the 22 where it was neutral. On 6 shifts between two forms of a guest, mostly in heavily doped or implanted samples, r²SCAN's mean miss was 2.55 eV (89%), with every sign right. Most of that miss is from two shifts in SiO₂ between forms of opposite charge, which it made about 2.5 times too large.", "known_error": "In our tests in r²SCAN, a cell about twice as large moved 35 shifts at 16 charged defects by a mean 0.02 eV (1.5% of their mean size) and at most 0.08, and 12 shifts at 6 neutral ones by a mean 0.04 eV (6%) and at most 0.15, at a deep defect in silicon. A cutoff of 600 eV with harder PAW files for the light elements moved 20 shifts by a mean 0.01 eV (0.7%). Like atoms' core levels in the perfect cells differ by up to 0.04 eV, and mostly by under 0.01, so a shift of under 0.1 eV means little. Searching 61 defects again, with three times the random moves, found a lower state at 7 of their 183 stable charges (4%).", "notes": ["Any electrons in the empty site are counted in its neighbours' Bader charges, and can be shared out unevenly among like atoms, so only their sum is reliable.", "In our tests on a few gas molecules, this PAW file for Hf, with its frozen core, made Hf 4f shifts from the HfO₂ molecule's line about 0.3 eV (19%) larger than all-electron ΔSCF's in PySCF.", "In our tests on a few gas molecules, the frozen core of this PAW file for Al put two Al 2p shifts a mean 0.15 eV (12%) off all-electron ΔSCF's in PySCF."], "lines": [{"line": "Hf 4f", "atom": "Hf1", "which": "the defect's own Hf", "neighbours_in_r²SCAN": "5 O at 1.99 to 2.27 Å", "Bader_charge_in_r²SCAN_e": 1.5, "against": "the line of Hf_Al(+1) in the same crystal", "shift_eV": {"r²SCAN": -0.25, "HSE06": -0.22, "PBEsol": -0.15}, "agreement_between_methods": "The three methods agree on the sign. They span 0.10 eV, or 48% of their mean size.", "parts_in_r²SCAN_eV": {"initial_state": 0.19, "screening": -0.44}, "alignment_and_images_included_in_r²SCAN_eV": -0.04, "reference_sites_in_r²SCAN": [{"neighbours": "6 O at 1.97 to 2.12 Å", "Bader_charge_e": 2.6}]}, {"line": "O 1s", "atom": "O4", "which": "the O whose bonds the defect changes most, or one of several such, which is on or near a site of its own, 2.0 Å from the nearest part of the defect", "neighbours_in_r²SCAN": "3 Al at 1.86 to 1.99 Å and 1 Hf at 1.99 Å", "Bader_charge_in_r²SCAN_e": -1.54, "against": "the line of O in the perfect crystal", "shift_eV": {"r²SCAN": 0.61, "HSE06": 0.64, "PBEsol": 0.61}, "agreement_between_methods": "The three methods agree on the sign. They span 0.03 eV, or 5% of their mean size.", "parts_in_r²SCAN_eV": {"initial_state": 0.86, "screening": -0.25}, "alignment_and_images_included_in_r²SCAN_eV": 0.37, "reference_sites_in_r²SCAN": [{"neighbours": "4 Al at 1.86 to 1.97 Å", "Bader_charge_e": -1.67}]}, {"line": "Al 2p", "atom": "Al2", "which": "the Al whose bonds the defect changes most, or one of several such, which is on or near a site of its own, 1.9 Å from the nearest part of the defect", "neighbours_in_r²SCAN": "5 O at 1.84 to 1.99 Å", "Bader_charge_in_r²SCAN_e": 2.31, "against": "the line of Al in the perfect crystal", "shift_eV": {"r²SCAN": -0.28, "HSE06": -0.22, "PBEsol": -0.21}, "agreement_between_methods": "The three methods agree on the sign. They span 0.07 eV, or 30% of their mean size.", "parts_in_r²SCAN_eV": {"initial_state": 0.28, "screening": -0.56}, "alignment_and_images_included_in_r²SCAN_eV": 0.37, "reference_sites_in_r²SCAN": [{"neighbours": "6 O at 1.86 to 1.97 Å", "Bader_charge_e": 2.51}]}], "structure_in_r²SCAN": {"shape": "One Hf lies on a 6-fold site of Al, with 5 O at 1.99 to 2.27 Å. A 4-fold site of O is empty, 1.61 Å from the Hf.", "largest_force_eV_per_Å": 0.02, "triplet_above_the_closed_shell_at_this_structure_and_k_point_eV": 1.87, "nearest_and_most_shifted_atoms": {"columns": "atom, x, y and z (Å from the defect's middle), Bader charge (e), and initial-state shift (eV; Al 2p, Hf 4f and O 1s) from its own site in the perfect crystal, or for one of the defect's own atoms from its reference", "rows": ["Hf1 0.416 -0.617 0.304 +1.50 +0.19", "Al2 0.478 2.019 -1.152 +2.31 +0.28", "Al3 -1.885 0.651 -1.624 +2.45 +0.34", "O4 -0.299 -2.356 -0.335 -1.54 +0.86", "O5 2.298 -0.661 -0.333 -1.53 +0.83", "Al6 -1.979 0.686 1.062 +2.45 +0.42", "O7 -0.998 -0.704 1.873 -1.58 +0.80", "O8 1.272 0.536 1.872 -1.58 +0.71", "O9 1.217 -2.035 1.884 -1.60 +0.40", "O10 -2.569 -0.637 -0.291 -1.69 +0.69", "O11 -2.606 1.890 -0.291 -1.70 +0.58", "O12 -0.956 2.000 -2.478 -1.70 +0.44", "O13 -1.108 -0.855 -2.404 -1.68 +0.59", "O14 1.232 0.695 -2.428 -1.68 +0.56", "O15 -1.145 2.110 1.862 -1.68 +0.45", "O16 2.156 1.855 -0.295 -1.67 +0.51"]}, "references": {"Hf_Al(+1)": "One Hf lies on a 6-fold site of Al, with 6 O at 1.97 to 2.12 Å."}, "primitive_cell_Å": ["-4.7596 0.0000 0.0000", "2.3798 -4.1219 0.0000", "-2.3798 1.3740 4.3321"], "supercell_matrix": [[-2, -3, -1], [0, 2, -1], [3, 0, -1]], "nearest_image_Å": 12.7}, "run_times": ["r²SCAN relaxation in VASP, with core levels and a triplet's single point, 2 runs (189 to 190 atoms): 558 to 621 s each on 16 vCPUs (AMD EPYC).", "r²SCAN relaxation of the perfect cell in VASP, with core levels and Bader charges (190 atoms): 284 s on 16 vCPUs (AMD EPYC).", "r²SCAN single point in VASP, and its Bader charges in critic2, 3 runs (189 to 190 atoms): 226 to 267 s each on 16 vCPUs (AMD EPYC).", "r²SCAN single points without a core hole and with each, in VASP, from a semilocal warm-up, 4 runs (189 to 190 atoms): 305 to 790 s each on 16 vCPUs (AMD EPYC, Intel Xeon).", "HSE06 single point without a core hole, in VASP, from a semilocal warm-up, 3 runs (189 to 190 atoms): 979 to 1,500 s each on 16 vCPUs (AMD EPYC).", "HSE06 single point with a core hole, in VASP, from a semilocal warm-up, 6 runs (189 to 190 atoms): 912 to 1,566 s each on 16 vCPUs (AMD EPYC, Intel Xeon).", "PBEsol single points without a core hole and with each, in VASP, from a semilocal warm-up, 4 runs (189 to 190 atoms): 177 to 618 s each on 16 vCPUs (AMD EPYC).", "PBEsol single point without a core hole, in VASP, from a semilocal warm-up (190 atoms): 63 s on 16 vCPUs (Intel Xeon)."]}